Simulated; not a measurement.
{"formula": "Na3Sn2ClF6", "space_group": "R-3c", "property": "an insulator's quasiparticle gap, as photoemission measures it", "method": {"name": "G₀W₀, starting from the crystal as relaxed in r²SCAN", "program": "dft", "settings": {"start": "HSE06"}, "as_run": ["G₀W₀ from HSE06, by the DFT code, on the structure that r²SCAN relaxed in the DFT code, with the screening's full dependence on frequency and without spin–orbit coupling or phonons."], "by_quantity": ["band gap, least direct gap: G₀W₀ from HSE06"], "in_general": "One step of many-body perturbation theory corrects a starting functional's band edges for screened exchange and correlation. Excitons, phonons and spin–orbit coupling, which usually lower absorption edges, are left out. Started from r²SCAN it averaged 0.1 eV above 24 simple solids' measured gaps, and started from HSE06 0.3, scattering by 0.2. From r²SCAN, shallow filled d levels left gaps too narrow, by 1.4 eV in CuCl and 0.5 in ZnO, probably partly because our basis is incomplete. The DFT code calculates the quasiparticle levels. Our own scripts extrapolate them in plane waves and k-points, interpolate the corrections onto the crystal's denser bands, and for heavy atoms may estimate spin–orbit coupling from its effect in r²SCAN."}, "notes": ["G₀W₀ from HSE06, by the DFT code, on the structure that r²SCAN relaxed in the DFT code, with the screening's full dependence on frequency and without spin–orbit coupling or phonons."], "caution": "Some of these results are doubtful; see the notes after them.", "structure": {"cell": {"a": 5.722, "c": 42.993}, "sites": [["Na", "6b", 0, 0, 0], ["Na", "12c", 0, 0, 0.1844], ["Sn", "12c", 0, 0, 0.1081], ["Cl", "6a", 0, 0, 0.25], ["F", "36f", 0.0434, 0.418, 0.3069]], "relaxed_in": "r²SCAN", "starting_structure": "a calculated one from the Materials Cloud three-dimensional crystals database, as copied in the data set Massive Atomic Diversity"}, "values": {"band_gap_by_G₀W₀_from_HSE06_in_eV": 5.98, "least_direct_gap_by_G₀W₀_from_HSE06_in_eV": 6.23, "excess_of_the_least_direct_gap_over_the_band_gap_by_G₀W₀_from_HSE06_in_eV": 0.25}, "notes_on_the_results": {"notes": ["Band gap by G₀W₀: 5.98 eV, indirect, from the zone-boundary point k = (0, 0.5, 1) to a point near k = (0.32, 0.33, 1.12). The least direct gap is 6.23 eV, at a point near k = (0.27, 0.37, 0.93). Here k is in the reciprocal axes of the conventional cell.", "In HSE06, G₀W₀'s two edge states lie 4.23 eV apart. With bare exact exchange in place of HSE06's exchange and correlation they would lie 10.2 eV apart, so screening takes back 4.2 eV. The quasiparticles' weights Z are 0.81 at the top and 0.84 at the bottom.", "Convergence: 25 k-points, with the screening and the empty bands cut off at 100 eV, give an unconverged 5.72 eV. Extrapolating the mesh, from 16 and 25 points, changes that by −0.01 eV. Extrapolating the basis, by runs with harder PAW files and cutoffs of up to 260 eV on a coarser mesh, from r²SCAN, and by a remainder that is fitted to higher cutoffs in small cells, changes it by +0.27 eV. An edge lies between the mesh's points, where the correction is interpolated. The numerical error is about ±0.07 eV, mostly from the basis.", "Spin–orbit coupling changes r²SCAN's gap by under 0.02 eV."], "on_the_method": {"caveats": ["An edge lies between the mesh's points, where the correction is interpolated. The numerical error is about ±0.07 eV, mostly from the basis."], "uncertainty_of_the_calculation": {"band gap": "0.07 eV"}}}, "run_times": {"this_calculation": ["G₀W₀@HSE06 quasiparticle energies with their ground state (24 atoms, 4 k-points, 1,027 bands, 100 eV screening cutoff): 52 s on 4 vCPUs (AMD EPYC).", "G₀W₀@HSE06 quasiparticle energies with their ground state (24 atoms, 16 k-points, 1,027 bands, 100 eV screening cutoff): 35 s on 16 vCPUs (AMD EPYC).", "G₀W₀@HSE06 quasiparticle energies with their ground state (24 atoms, 25 k-points, 1,027 bands, 100 eV screening cutoff): 40 s on 60 vCPUs (AMD EPYC).", "G₀W₀@r²SCAN quasiparticle energies with their ground state, 2 runs (24 atoms, 4 k-points): 18 s (1,027 bands, 100 eV screening cutoff) and 45 s (1,113 bands, 105 eV screening cutoff) on 4 vCPUs (AMD EPYC).", "G₀W₀@r²SCAN quasiparticle energies with their ground state (24 atoms, 4 k-points, 2,076 bands, 165 eV screening cutoff): 38 s on 16 vCPUs (AMD EPYC).", "G₀W₀@r²SCAN quasiparticle energies with their ground state (24 atoms, 4 k-points, 3,989 bands, 260 eV screening cutoff): 1.7 min on 60 vCPUs (AMD EPYC).", "r²SCAN single point with band energies, 2 runs (24 atoms, 32 k-points): 9 s (bands at 6 k-points) and 9 s (bands at 3 k-points) on 4 vCPUs (AMD EPYC).", "r²SCAN+SOC single point with band energies (24 atoms, 32 k-points, with a search for the band edges over many further k-points): 19 s on 16 vCPUs (AMD EPYC).", "Together these used 2.9 vCPU-hours."]}}